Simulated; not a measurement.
{"formula": "Zr2TeSe", "space_group": "P4mm", "property": "electric field gradients and quadrupole couplings", "method": {"name": "r²SCAN", "program": "dft", "known_error": "In our tests on 74 crystals, 83 quadrupole couplings of various elements lay typically 10% from the measured ones, and within 25% four times in five, though small ones can be far off."}, "notes": ["The gradients are for atoms at rest. Vzz is the tensor's principal value of largest size. A coupling is the size of eQVzz/h, for the isotope's tabulated quadrupole moment Q (Stone, IAEA, INDC(NDS)-0833, 2021). A site's number counts its element's sites in the structure's order.", "Spin–orbit coupling is left out, which can move the gradients at and beside Te. In our tests it moved some heavy elements' by next to nothing, and Bi's in Bi₂Se₃ by over half."], "caution": "Some of these results are doubtful; see the notes after them.", "structure": {"cell": {"a": 3.716, "c": 6.7}, "sites": [["Zr", "1a", 0, 0, 0], ["Zr", "1b", 0.5, 0.5, 0.2863], ["Te", "1a", 0, 0, 0.4779], ["Se", "1b", 0.5, 0.5, 0.871]], "relaxed_in": "r²SCAN", "starting_structure": "a calculated one from the Alexandria database"}, "values": {"sites": {"Zr1": {"Vzz_1e21_V_per_m2": 3.29, "asymmetry": 0.0, "Vzz_axis": "along c", "isotope": "91Zr", "quadrupole_coupling_size_MHz": 14.0, "highest_NQR_line_MHz": 4.2}, "Zr2": {"Vzz_1e21_V_per_m2": 2.88, "asymmetry": 0.0, "Vzz_axis": "along c (towards a neighbouring Se)", "isotope": "91Zr", "quadrupole_coupling_size_MHz": 12.3, "highest_NQR_line_MHz": 3.68}, "Te": {"Vzz_1e21_V_per_m2": 16.2, "asymmetry": 0.0}, "Se": {"Vzz_1e21_V_per_m2": 1.83, "asymmetry": 0.0}}}, "ground_state": {"method": "r²SCAN", "program": "dft", "energy_above_hull_meV_per_atom": 105, "magnetic_order": "none"}, "notes_on_the_results": {"notes": ["At Te and Se, a coarser mesh of k-points may change the gradient by up to a quarter, or by 0.04 × 10²¹ V/m² where it is small."]}, "run_times": {"this_property": ["r²SCAN single point with electric field gradients (4 atoms, 10,584 k-points): 19 s on 16 vCPUs (Intel Xeon).", "r²SCAN single point with electric field gradients (4 atoms, 4,096 k-points): 62 s on 4 vCPUs (Intel Xeon).", "Together these used 9.2 vCPU-minutes."]}}